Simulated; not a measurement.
{"formula": "NaMnPuCl6", "space_group": "P-31c", "property": "Bader charges", "method": {"name": "r²SCAN+U (U = 1.7 eV on Mn and 1 eV on Pu), with Bader's analysis of the density", "program": "our DFT code", "known_error": "In our tests on over 100 crystals, our DFT code's and VASP's mean charges of an element differed by 0.01 e in the median, and by about 0.3 e at most, in perchlorates, where our DFT code's match a calculation with all the electrons."}, "notes": ["A Bader charge is not an oxidation state: in a salt it's usually smaller, and in an alloy it also counts how the atoms share the space.", "Our own script averages the atoms' charges, and gives any maximum of the density on a bond between two like atoms of a non-metal or metalloid to those atoms.", "The values leave out spin–orbit coupling.", "The remaining notes are on the crystal's structure and ground state.", "In our tests on five chlorides and bromides, the gap in r²SCAN with a U was up to 1.5 eV too narrow.", "With spin–orbit coupling a gap in r²SCAN+U is usually too narrow, so it needn't be nearer the real one than the gap without.", "r²SCAN+U can choose the wrong magnetic order, or give one to a crystal that really has none."], "caution": "The crystal's structure or ground state is in some doubt; see the notes after the results.", "values": {"mean_charges_e": {"Na": 0.9, "Mn": 1.46, "Pu": 2.08, "Cl": -0.74}, "mean_basin_volumes_Å3": {"Na": 9.9, "Mn": 11.4, "Pu": 20.5, "Cl": 33.1}}, "structure": {"cell": {"a": 6.775, "c": 12.199}, "sites": [["Na", "2b", 0, 0, 0], ["Mn", "2c", "1/3", "2/3", 0.25], ["Pu", "2d", "2/3", "1/3", 0.25], ["Cl", "12i", 0.021, 0.36, 0.1304]], "relaxed_in": "r²SCAN+U (U = 1.7 eV on Mn and 1 eV on Pu)", "starting_structure": "a calculated one from the Alexandria database"}, "ground_state": {"method": "r²SCAN+U", "program": "our DFT code", "energy_above_hull_meV_per_atom": 21, "magnetic_order": "antiferromagnetic"}, "notes_on_the_results": {"notes": ["The remaining notes are on the crystal's structure and ground state.", "The ground state's moments on plutonium are the spins alone, without the orbital moments that spin–orbit coupling brings. The real moments on plutonium, and their order, may be quite different, or they may vanish.", "An order of the f orbitals strains the crystal by up to 0.4%, which is averaged out in the structure that is given."]}, "run_times": {"this_property": ["Our DFT code, r²SCAN+U single point with Bader charges (18 atoms, 75 k-points, spin-polarised): 65 s on 16 vCPUs (AMD EPYC)."]}}